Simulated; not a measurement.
{"formula": "SbO2", "space_group": "Pna2_1", "property": "electric field gradients and quadrupole couplings", "method": {"name": "r²SCAN", "program": "dft", "known_error": "In our tests on 74 crystals, 83 quadrupole couplings of various elements lay typically 10% from the measured ones, and within 25% four times in five, though small ones can be far off."}, "notes": ["The gradients are for atoms at rest. Vzz is the tensor's principal value of largest size. A coupling is the size of eQVzz/h, for the isotope's tabulated quadrupole moment Q (Stone, IAEA, INDC(NDS)-0833, 2021). A site's number counts its element's sites in the structure's order.", "Spin–orbit coupling is left out, which can move the gradients at and beside Sb. In our tests it moved some heavy elements' by next to nothing, and Bi's in Bi₂Se₃ by over half.", "The remaining notes are on the crystal's structure and ground state.", "The gap in r²SCAN is typically 20 to 30% too narrow, by our tests."], "values": {"sites": {"Sb1": {"Vzz_1e21_V_per_m2": -32.0, "asymmetry": 0.16, "Vzz_axis": "at 44° to its shortest bond (to O)", "isotope": "121Sb", "quadrupole_coupling_size_MHz": 420, "highest_NQR_line_MHz": 125}, "Sb2": {"Vzz_1e21_V_per_m2": 9.63, "asymmetry": 0.22, "Vzz_axis": "towards a neighbouring O", "isotope": "121Sb", "quadrupole_coupling_size_MHz": 126, "highest_NQR_line_MHz": 37.6}, "O1": {"Vzz_1e21_V_per_m2": 11.7, "asymmetry": 0.74, "isotope": "17O", "quadrupole_coupling_size_MHz": 7.26, "highest_NQR_line_MHz": 2.0}, "O2": {"Vzz_1e21_V_per_m2": -10.2, "asymmetry": 0.62, "isotope": "17O", "quadrupole_coupling_size_MHz": 6.3, "highest_NQR_line_MHz": 1.78}, "O3": {"Vzz_1e21_V_per_m2": 12.4, "asymmetry": 0.59, "isotope": "17O", "quadrupole_coupling_size_MHz": 7.67, "highest_NQR_line_MHz": 2.17}, "O4": {"Vzz_1e21_V_per_m2": -9.85, "asymmetry": 0.73, "isotope": "17O", "quadrupole_coupling_size_MHz": 6.1, "highest_NQR_line_MHz": 1.68}}}, "structure": {"cell": {"a": 5.458, "b": 4.839, "c": 11.852}, "sites": [["Sb", "4a", 0.0228, 0.0378, 0], ["Sb", "4a", 0.1303, 0.5011, 0.2485], ["O", "4a", 0.0772, 0.8011, 0.8051], ["O", "4a", 0.1502, 0.6658, 0.4064], ["O", "4a", 0.1537, 0.2976, 0.6925], ["O", "4a", 0.1811, 0.34, 0.0942]], "relaxed_in": "r²SCAN", "starting_structure": "a measured one from the Crystallography Open Database"}, "ground_state": {"method": "r²SCAN", "program": "dft", "energy_above_hull_meV_per_atom": 0, "magnetic_order": "none"}, "notes_on_the_results": {"notes": ["By Löwdin's projections, Sb1's p orbital along the axis of Vzz holds 0.76 electrons, and the two across it 0.50 each on average; Sb2's p orbital along the axis of Vzz holds 0.58 electrons, and the two across it 0.58 each on average. These counts move charge from anions to cations, so they compare only between sites with like neighbours, and to about 0.03 electron. In our tests such counts followed large changes of a gradient, but not always those of about 10%."]}, "run_times": {"this_property": ["r²SCAN single point with electric field gradients (24 atoms, 120 k-points): 36 s on 4 vCPUs (Intel Xeon).", "r²SCAN single point (24 atoms, 120 k-points): 47 s on 4 vCPUs (AMD EPYC).", "Together these used 5.5 vCPU-minutes."]}}